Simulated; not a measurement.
{"formula": "MgGeN2", "space_group": "Pna2_1", "property": "surface energy and band edges", "of": {"face": "(1 1 0)", "termination": "MgN, with Mg at 0.71 Å beneath it as cut"}, "method": {"name": "r²SCAN on a slab, with HSE06 for the band edges that are marked so", "program": "dft", "known_error": "In our tests on ten faces, ionisation energies were on average 0.4 eV off in HSE06 and 0.8 in r²SCAN, and up to 1.1 and 1.7 too low (MgO), and seven faces' affinities 0.3 and 0.4 eV off on average, and up to 0.9 and 1.2; the surface energy is untested."}, "notes": ["The band edges are the crystal's own, and leave out the face's states in the gap.", "The cut breaks 13.5 Mg–N (2.07 to 2.10 Å) and 4.5 Ge–N (1.87 Å) bonds per nm², for the two new faces together.", "The slab is bare and stoichiometric. A learned potential (PET-OMat) chose its cut and starting positions, from which r²SCAN relaxed it, with its middle held. A reconstruction may have been missed.", "The remaining notes are on the crystal's structure and ground state.", "The gap in r²SCAN is typically 20 to 30% too narrow, by our tests."], "caution": "Some of these results are doubtful; see the notes after them.", "values": {"surface_energy_J_per_m2": 2.37, "ionisation_energy_eV": 5.44, "electron_affinity_eV": 2.09, "ionisation_energy_hse06_eV": 5.9, "electron_affinity_hse06_eV": 1.76, "gap_at_face_eV": 1.4, "filled_surface_states_above_valence_top_eV": 1.21, "empty_surface_states_below_conduction_bottom_eV": 0.74, "tensile_surface_stress_averaged_over_directions_N_per_m": 1.2, "outer_atoms_move_out_from_slab_middle_A": {"N": 0.15, "Mg": 0.11}}, "structure": {"cell": {"a": 5.498, "b": 6.606, "c": 5.171}, "sites": [["Mg", "4a", 0.0849, 0.1234, 0], ["Ge", "4a", 0.0736, 0.6258, 0.0078], ["N", "4a", 0.0598, 0.6066, 0.3673], ["N", "4a", 0.1006, 0.1439, 0.406]], "relaxed_in": "r²SCAN", "starting_structure": "a calculated one from the Materials Project", "slab": {"atoms": 80, "thickness_A": 21.1, "surface_cell": {"a": 5.17, "b": 8.59, "gamma": 90.0}}}, "ground_state": {"method": "r²SCAN", "program": "dft", "energy_above_hull_meV_per_atom": 0, "magnetic_order": "none"}, "notes_on_the_results": {"notes": ["Relaxing moves Mg atoms by up to 1.4 Å, so the values are of a face that has rearranged, and may no longer end as it was cut.", "Those states suggest that broken Ge–N bonds are left dangling, and a face that rebonds can have a far lower energy and other band edges.", "Another cut of this face, which the learned potential puts about as low or lower, wasn't calculated to the end or failed a check.", "The remaining notes are on the crystal's structure and ground state.", "An estimate puts this formula's other structure higher. It rests on a stored DFT result in the DFT code's r²SCAN+rVV10, shifted by a fit to the scale of the DFT code's r²SCAN. Only the shift depends on a structure that a learned potential relaxed."]}, "run_times": {"this_property": ["The learned potential PET-OMat, first guess at the structure, which DFT may not use (16 atoms): 8 s on 4 vCPUs (AMD EPYC).", "The learned potential PET-OMat, screening and relaxations of candidate slabs, 3 runs (at most 128 atoms): from 95 s (1 face) to 12 min (13 faces) on 16 vCPUs (AMD EPYC), summing to 17 min.", "r²SCAN relaxation in a fixed cell, 6 runs (cell with vacuum): from 39 s (32 atoms, 12 k-points, 4 steps) to 2.7 min (48 atoms, 12 k-points, 5 steps) on 16 vCPUs (AMD EPYC), summing to 8.7 min.", "r²SCAN single point, 8 runs: from 7 s (16 atoms, 80 k-points) to 30 s (32 atoms, 16 k-points, cell with vacuum) on 4 vCPUs (AMD EPYC), summing to 2.3 min.", "r²SCAN single point, 7 runs: from 18 s (48 atoms, 16 k-points, cell with vacuum) to 11 min (80 atoms, 77 k-points, cell with vacuum) on 16 vCPUs, summing to 15 min.", "r²SCAN single point with band energies, 3 runs (cell with vacuum): from 86 s (48 atoms, 16 k-points, bands at 29 k-points) to 7.4 min (80 atoms, 12 k-points, bands at 22 k-points) on 16 vCPUs, summing to 12 min.", "r²SCAN single point with band energies, 2 runs (16 atoms, bands at 1 k-point): 5 s (36 k-points) and 5 s (32 k-points) on 4 vCPUs (AMD EPYC).", "HSE06 single point with band energies (16 atoms, 36 k-points, bands at 1 k-point): 42 s on 16 vCPUs (AMD EPYC).", "HSE06 single point, 3 runs (cell with vacuum): from 82 s (32 atoms, 6 k-points) to 6.4 min (48 atoms, 6 k-points) on 16 vCPUs (AMD EPYC), summing to 10 min.", "Together these used 17 vCPU-hours.", "These runs were for 4 cuts of its faces together."]}}